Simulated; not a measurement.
{"formula": "Er2Sn2O7", "space_group": "Fd-3m", "property": "phonon spectrum", "method": {"name": "harmonic phonons by finite displacements in r²SCAN", "program": "Our DFT code for the forces and phonopy 4.13 for the interpolation, with our own scripts for the force constants and sums", "known_error": "In our tests of r²SCAN on insulators without moments, the highest optical frequency at Γ, without any longitudinal shift, was typically 1.3% from the measured one (91 crystals) and the entropy at 298 K 1.2% (62), with nine in ten within about 6 and 4%, but one soft polar mode was 30% too low."}, "notes": ["The force constants are from frozen waves at 3 distinct wavevectors, on a superlattice that is at least 14 Å across.", "The LO–TO splitting is from Born charges and ε∞ found by perturbation theory in our DFT code with r²SCAN.", "The sums over the modes are given whether or not the crystal survives to each temperature, and leave out anharmonicity and thermal expansion.", "The sums also lack the part of the 4f electrons that are held in the core.", "An instability between the calculated wavevectors could be missed, as could a weak one to a uniform strain.", "The Debye temperature is that of a Debye spectrum with the same mean frequency, and can lie far from the usual one, which rests on the sound waves.", "The dispersion's lines are in the reciprocal axes of the conventional cell, and run from Γ up to the wave that doubles the primitive cell. A point with * is interpolated, which is least sure for the lowest branches, and can make a real mode imaginary. At ζ = 0 the longitudinal modes have their shift for that direction.", "Our tests of these vibrations against measurement had no crystal with a partly filled 4f shell in the core.", "The values leave out spin–orbit coupling.", "The remaining notes are on the crystal's structure and ground state.", "Er is calculated as trivalent, with its 4f electrons held in the core, so their moment and levels are left out. Its PAW file is pslibrary's, regenerated with an added f projector that was set by agreement with VASP.", "The gap in r²SCAN is usually too narrow, but the 4f levels that are left out, above all Pr's and Tb's, can really lie inside a wide gap, and make the real one narrower still.", "The ground state's values with spin–orbit coupling are our DFT code's without it, plus the changes that VASP finds in r²SCAN, since our DFT code can't add it with our PAW files that hold 4f electrons in the core."], "structure": {"origin_choice": 2, "cell": {"a": 10.328}, "sites": [["Er", "16c", 0, 0, 0], ["Sn", "16d", 0.5, 0.5, 0.5], ["O", "8a", 0.125, 0.125, 0.125], ["O", "48f", 0.4105, 0.125, 0.125]], "relaxed_in": "r²SCAN", "starting_structure": "a calculated one from the Materials Project"}, "values": {"has_imaginary_modes": false, "highest_frequency_cm-1": 779, "optical_frequencies_at_gamma_cm-1": [59, 59, 59, 98, 98, 98, 98, 98, 129, 129, 129, 166, 166, 166, 167, 167, 206, 206, 206, 228, 240, 240, 240, 278, 295, 295, 295, 311, 311, 311, 315, 315, 315, 346, 346, 346, 356, 356, 414, 414, 414, 420, 420, 439, 439, 439, 461, 497, 539, 539, 539, 572, 572, 572, 634, 634, 634, 723, 723, 723, 758, 758, 758], "frequencies_at_zone_boundary_cm-1": {"L": [60, 66, 66, 77, 77, 94, 94, 113, 113, 120, 123, 123, 147, 151, 154, 154, 175, 175, 184, 191, 193, 193, 202, 202, 205, 255, 259, 285, 285, 295, 309, 311, 311, 312, 337, 337, 344, 344, 397, 399, 399, 401, 401, 404, 404, 423, 435, 435, 473, 477, 528, 542, 542, 548, 571, 586, 586, 645, 645, 690, 694, 694, 724, 768, 768, 773], "X": [65, 65, 79, 79, 87, 87, 92, 92, 123, 123, 129, 129, 159, 159, 160, 160, 168, 168, 172, 172, 186, 186, 201, 201, 236, 236, 256, 256, 287, 287, 311, 311, 312, 312, 347, 347, 350, 350, 373, 373, 392, 392, 394, 394, 433, 433, 442, 442, 469, 469, 534, 534, 550, 550, 565, 565, 629, 629, 660, 660, 708, 708, 734, 734, 778, 778]}, "dispersion_cm-1": {"(ζ, 0, 0)": {"ζ = 0": [0, 0, 0, 59, 59, 59, 98, 98, 98, 98, 111, 129, 129, 132, 166, 166, 166, 167, 167, 206, 206, 228, 239, 240, 240, 240, 278, 295, 295, 296, 311, 311, 311, 315, 315, 315, 346, 346, 356, 356, 414, 414, 414, 420, 420, 423, 439, 439, 461, 497, 514, 539, 539, 539, 572, 572, 572, 634, 634, 707, 723, 723, 723, 758, 758, 758], "ζ = 1/2*": [50, 50, 67, 67, 67, 89, 95, 105, 105, 107, 126, 126, 136, 146, 154, 154, 168, 171, 173, 194, 194, 212, 219, 219, 236, 253, 264, 266, 295, 299, 299, 300, 313, 313, 331, 331, 349, 349, 371, 374, 400, 405, 405, 412, 422, 431, 436, 436, 466, 480, 535, 538, 538, 546, 568, 568, 600, 631, 631, 707, 714, 714, 716, 751, 770, 770], "ζ = 1": [65, 65, 79, 79, 87, 87, 92, 92, 123, 123, 129, 129, 159, 159, 160, 160, 168, 168, 172, 172, 186, 186, 201, 201, 236, 236, 256, 256, 287, 287, 311, 311, 312, 312, 347, 347, 350, 350, 373, 373, 392, 392, 394, 394, 433, 433, 442, 442, 469, 469, 534, 534, 550, 550, 565, 565, 629, 629, 660, 660, 708, 708, 734, 734, 778, 778]}, "(ζ, ζ, 0)": {"ζ = 0": [0, 0, 0, 59, 59, 59, 98, 98, 98, 98, 111, 129, 129, 132, 166, 166, 166, 167, 167, 206, 206, 228, 239, 240, 240, 240, 278, 295, 295, 296, 311, 311, 311, 315, 315, 315, 346, 346, 356, 356, 414, 414, 414, 420, 420, 423, 439, 439, 461, 497, 514, 539, 539, 539, 572, 572, 572, 634, 634, 707, 723, 723, 723, 758, 758, 758], "ζ = 1/2*": [63, 65, 70, 70, 80, 89, 101, 114, 116, 116, 122, 127, 141, 147, 153, 157, 162, 176, 181, 183, 187, 200, 202, 221, 221, 253, 264, 267, 283, 290, 306, 308, 315, 317, 339, 341, 342, 350, 376, 395, 398, 398, 399, 408, 415, 426, 436, 438, 472, 476, 532, 541, 541, 546, 567, 584, 589, 647, 648, 670, 699, 716, 719, 759, 769, 776], "ζ = 1": [65, 65, 79, 79, 87, 87, 92, 92, 123, 123, 129, 129, 159, 159, 160, 160, 168, 168, 172, 172, 186, 186, 201, 201, 236, 236, 256, 256, 287, 287, 311, 311, 312, 312, 347, 347, 350, 350, 373, 373, 392, 392, 394, 394, 433, 433, 442, 442, 469, 469, 534, 534, 550, 550, 565, 565, 629, 629, 660, 660, 708, 708, 734, 734, 778, 778]}, "(ζ, ζ, ζ)": {"ζ = 0": [0, 0, 0, 59, 59, 59, 98, 98, 98, 98, 111, 129, 129, 132, 166, 166, 166, 167, 167, 206, 206, 228, 239, 240, 240, 240, 278, 295, 295, 296, 311, 311, 311, 315, 315, 315, 346, 346, 356, 356, 414, 414, 414, 420, 420, 423, 439, 439, 461, 497, 514, 539, 539, 539, 572, 572, 572, 634, 634, 707, 723, 723, 723, 758, 758, 758], "ζ = 1/4*": [46, 46, 60, 68, 68, 82, 96, 96, 105, 105, 126, 126, 131, 144, 158, 158, 158, 173, 173, 202, 202, 216, 223, 223, 231, 248, 267, 284, 284, 293, 309, 309, 312, 313, 327, 327, 342, 342, 383, 383, 405, 410, 410, 411, 411, 424, 437, 437, 466, 484, 526, 541, 541, 543, 572, 579, 579, 638, 638, 698, 709, 709, 723, 764, 764, 766], "ζ = 1/2": [60, 66, 66, 77, 77, 94, 94, 113, 113, 120, 123, 123, 147, 151, 154, 154, 175, 175, 184, 191, 193, 193, 202, 202, 205, 255, 259, 285, 285, 295, 309, 311, 311, 312, 337, 337, 344, 344, 397, 399, 399, 401, 401, 404, 404, 423, 435, 435, 473, 477, 528, 542, 542, 548, 571, 586, 586, 645, 645, 690, 694, 694, 724, 768, 768, 773]}}, "density_of_states": {"bin_width_cm-1": 40, "percent_of_modes": [0, 7, 7, 9, 10, 5, 4, 9, 6, 6, 9, 3, 0, 6, 4, 2, 3, 4, 3, 3]}, "mean_frequency_cm-1": 345, "mean_frequency_by_element_cm-1": {"Er": 117, "Sn": 226, "O": 444}, "debye_temperature_of_the_mean_frequency_K": 662, "widest_gap_cm-1": 18, "branch_groups": [{"branches": 48, "range_cm-1": [0, 443], "kinetic_energy_percent": {"O": 51, "Er": 25, "Sn": 24}}, {"branches": 2, "range_cm-1": [461, 497], "kinetic_energy_percent": {"O": 99}}, {"branches": 4, "range_cm-1": [514, 550], "kinetic_energy_percent": {"O": 93}}, {"branches": 12, "range_cm-1": [565, 779], "kinetic_energy_percent": {"O": 97}}], "zero_point_energy_meV_per_atom": 64.1, "vibrational_free_energy_meV_per_atom": {"50 K": 64, "100 K": 62, "200 K": 52, "298 K": 34, "600 K": -57, "1000 K": -233}, "vibrational_entropy_J_per_K_mol_atoms": {"50 K": 1.6, "100 K": 5.6, "200 K": 13.9, "298 K": 20.9, "600 K": 36.0, "1000 K": 48.1}, "isochoric_heat_capacity_J_per_K_mol_atoms": {"50 K": 3.5, "100 K": 8.5, "200 K": 15.6, "298 K": 19.3, "600 K": 23.2, "1000 K": 24.3}, "isochoric_specific_heat_at_298_K_J_per_g_K": 0.311, "mean_on_site_force_constant_N_per_m": {"Er": 179, "Sn": 468, "O": 216}, "rms_displacement_along_one_axis_at_298_K_Å": {"Er": 0.074, "Sn": 0.052, "O": 0.075}, "rms_displacement_along_one_axis_at_0_K_Å": {"Er": 0.032, "Sn": 0.028, "O": 0.054}}, "measured": ["Measured: highest zone-centre phonon 751 cm⁻¹ (Raman)."], "ground_state": {"method": "r²SCAN", "program": "our DFT code", "energy_above_hull_meV_per_atom": 0, "magnetic_order_without_4f_moments": "none"}, "notes_on_the_results": {"notes": ["The optical frequencies at Γ are without the shift of the longitudinal modes, which takes none above the highest.", "The zone's boundary is listed only where a wave doubles the cell. The softest mode there has 100% of its kinetic energy on Er, and moves the atoms mostly across the wavevector. Er moves furthest."]}, "run_times": {"this_property": ["Our DFT code, r²SCAN single point (22 atoms, 4×4×4 k-mesh): 17 s on 4 vCPUs (AMD EPYC).", "Our DFT code, r²SCAN single point, 19 runs: from 13 s (22 atoms, 4×4×4 k-mesh) to 34 s (44 atoms, 32 k-points) on 16 vCPUs (AMD EPYC), summing to 8.5 min.", "Our DFT code, r²SCAN DFPT permittivity and Born charges with their ground state (22 atoms, 4×4×4 k-mesh, 4×4×4 k-mesh for the field's response in a reduced basis): 2.1 min on 16 vCPUs (AMD EPYC).", "phonopy, phonon spectrum and thermal properties from given force constants (22 atoms): 3 s on 4 vCPUs (AMD EPYC).", "phonopy, phonon density of states from given force constants (22 atoms): 3 s on 4 vCPUs (AMD EPYC).", "phonopy, phonon dispersion from given force constants (22 atoms): 2 s on 4 vCPUs (AMD EPYC).", "Together these used 2.9 vCPU-hours."]}}